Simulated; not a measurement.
{"formula": "HfGa2Al3", "space_group": "P-4m2", "property": "orbital make-up of the electronic states", "method": {"name": "r²SCAN, with Löwdin's projections of the states", "program": "our DFT code", "known_error": "In our tests on 61 crystals, our DFT code and VASP agreed within 0.05 eV on a centre and 1 point on a share nine times in ten, but another choice of orbitals often changes a share by 10 to 60% of itself, and typically moves a centre by 0.1 eV, or by 0.3 for an early metal's d and 0.7 for a metal's p."}, "notes": ["Our DFT code projects the states on free atoms' orbitals, made orthogonal by Löwdin's method, and our own script averages over energy, so counts and shares are approximate.", "A shell's centre is the mean energy of the middle 80% of its filled states, over all its element's atoms, and its marks are the means around their 10% and 90% points. Its count includes its share of the bonds, so a formally empty shell has one too.", "Energies are from the Fermi level, and states are counted down to −17 eV. A shell may have gaps between its marks, so its centre is a mean and needn't be a level. Weight in a distant band can pull a mark far out, and the centre too.", "Densities of states are of both spins, and are converged to about 5%, except beside narrow peaks and in dips. Those at the Fermi level are averaged over about 0.1 eV, so beside a steep edge they take in its tail.", "The rest of the states lies in shells that aren't named, such as most elements' outer s, or in no orbital, as between the atoms. Most metals' empty p shells aren't projected on, so their neighbours' counts and shares take in part of that weight.", "These states are calculated without spin–orbit coupling, which would split Hf 5d."], "structure": {"cell": {"a": 4.035, "c": 6.561}, "sites": [["Hf", "1a", 0, 0, 0], ["Ga", "2g", 0, 0.5, 0.2998], ["Al", "1b", 0.5, 0.5, 0], ["Al", "2g", 0, 0.5, 0.6839]], "relaxed_in": "r²SCAN", "starting_structure": "a calculated one from the Alexandria database"}, "values": {"filled_shells": {"Hf 5d": {"electrons_per_atom": 3.5, "centre_eV": -2.6, "lower_mark_eV": -6.2, "upper_mark_eV": -0.5}, "Ga 4s": {"electrons_per_atom": 1.1, "centre_eV": -6.54, "lower_mark_eV": -9.5, "upper_mark_eV": -2.3}, "Ga 4p": {"electrons_per_atom": 2.2, "centre_eV": -3.28, "lower_mark_eV": -7.5, "upper_mark_eV": -0.7}, "Al 3p": {"electrons_per_atom": 1.9, "centre_eV": -3.92, "lower_mark_eV": -8.5, "upper_mark_eV": -0.9}}, "states_at_the_fermi_level_per_eV_per_atom": 0.3, "mean_states_per_eV_per_atom_in_ranges_from_the_fermi_level": {"−1.5 to 0 eV": 0.4, "−0.3 to 0 eV": 0.36, "0 to 0.3 eV": 0.32, "0 to 1.5 eV": 0.34}, "shares_at_the_fermi_level_percent": {"Hf 5d": 27, "Al 3p": 26, "Ga 4p": 24, "Ga 4s": 6, "the rest": 17}, "states_at_the_fermi_level_per_eV_per_atom_of_its_element": {"Hf 5d": 0.49, "Ga 4s": 0.05, "Ga 4p": 0.22, "Al 3p": 0.16}}, "ground_state": {"method": "r²SCAN", "program": "our DFT code", "energy_above_hull_meV_per_atom": 76, "magnetic_order": "none"}, "notes_on_the_results": {"notes": ["Within 1.5 eV of the Fermi level the density of states, per eV and atom and averaged over about 0.1 eV, is highest (0.51) at −0.40 eV. Within 1.5 eV of the Fermi level it is lowest (0.27) at +0.05 eV."]}, "run_times": {"this_property": ["Our DFT code, r²SCAN single point with density of states (6 atoms, 486 k-points, 2,560-point k-mesh for the density of states): 55 s on 4 vCPUs (Intel Xeon)."]}}